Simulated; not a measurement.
{"formula": "BaSn2O3", "space_group": "C2/c", "property": "Seebeck coefficient against doping and temperature", "of": {"carriers": "holes"}, "method": {"name": "Boltzmann equation at a constant relaxation time, on r²SCAN's bands with spin–orbit coupling", "program": "The DFT code and BoltzTraP2 26.3.1", "known_error": "In our only tests with gaps over 1 eV in r²SCAN, on three oxides and TiCoSb, whose gaps reach 2.2 eV, it fell short of all 14 measured coefficients, typically by a third. Our checks add no k-points between the lines that a note describes, so a value can occasionally be off by several times what they show, above all where many bands cross near an edge, as in a supercell."}, "notes": ["Each mass is that of one parabolic band with as many holes and the same conductivity or Seebeck coefficient.", "The values without an axis are for grains of all orientations side by side. In so low a symmetry the axes are the conductivity's principal ones, which are found anew at each doping and temperature.", "While one sign of carrier conducts, the coefficient depends on how the relaxation time changes with energy, and not on its length. The second set of values has scattering in proportion to the density of states, which in doped crystals missed measurements by more, nearly always falling short, and sometimes had the wrong sign.", "The highest power factor is sought among the dopings of 10¹⁷ to 10²¹ per cm³ that give the coefficient the carriers' own sign, and leave the Fermi level within 0.5 eV of the gap.", "Doping only moves the Fermi level in the static crystal's bands, which is crude at 10²¹ per cm³. Phonon drag and polarons are left out, and whether the crystal can be so doped or so heated isn't calculated.", "The remaining notes are on the crystal's structure and ground state.", "The gap in r²SCAN is typically 20 to 30% too narrow, by our tests."], "structure": {"cell": {"a": 5.69, "b": 10.822, "c": 8.15, "beta": 90.79}, "sites": [["Ba", "4e", 0, 0.0126, 0.25], ["Sn", "8f", 0.0063, 0.3238, 0.5065], ["O", "4e", 0, 0.6283, 0.25], ["O", "8f", 0.1341, 0.1419, 0.5191]], "relaxed_in": "r²SCAN", "starting_structure": "a calculated one from the Open Quantum Materials Database"}, "values": {"net_doping_per_cm3": [1e+18, 1e+19, 1e+20, 1e+21], "seebeck_coefficient_microvolt_per_K": {"300 K": [555, 357, 165, 36], "600 K": [628, 430, 234, 71], "900 K": [667, 473, 276, 99]}, "seebeck_coefficient_with_scattering_by_density_of_states_microvolt_per_K": {"300 K": [534, 337, 147, 19], "600 K": [602, 404, 208, 42], "900 K": [636, 442, 245, 66]}, "seebeck_coefficient_by_axis_microvolt_per_K": {"best conducting": {"300 K": [551, 353, 161, 33], "600 K": [622, 424, 228, 67], "900 K": [665, 467, 271, 95]}, "second": {"300 K": [559, 361, 168, 49], "600 K": [628, 430, 266, 94], "900 K": [694, 509, 312, 126]}, "third": {"300 K": [582, 384, 192, 30], "600 K": [661, 463, 233, 54], "900 K": [643, 464, 266, 72]}}, "conductivity_over_relaxation_time_1e18_per_ohm_m_s": {"300 K": [0.037, 0.37, 3.7, 33], "600 K": [0.036, 0.36, 3.5, 32], "900 K": [0.034, 0.34, 3.4, 31]}, "conductivity_over_relaxation_time_by_axis_1e18_per_ohm_m_s": {"best conducting": {"300 K": [0.087, 0.87, 8.5, 69], "600 K": [0.081, 0.81, 8.0, 67], "900 K": [0.076, 0.76, 7.5, 64]}, "second": {"300 K": [0.013, 0.13, 1.3, 17], "600 K": [0.013, 0.13, 1.3, 17], "900 K": [0.015, 0.15, 1.5, 17]}, "third": {"300 K": [0.01, 0.1, 1.1, 12], "600 K": [0.013, 0.13, 1.3, 11], "900 K": [0.013, 0.12, 1.2, 10]}}, "undoped_seebeck_coefficient_microvolt_per_K": {"600 K": -103, "900 K": -68}, "undoped_seebeck_coefficient_with_scattering_by_density_of_states_microvolt_per_K": {"600 K": 27, "900 K": -22}, "undoped_seebeck_coefficient_by_axis_microvolt_per_K": {"best conducting": {"600 K": 860, "900 K": 501}, "second": {"600 K": -899, "900 K": -628}, "third": {"600 K": -437, "900 K": -163}}, "undoped_conductivity_over_relaxation_time_1e18_per_ohm_m_s": {"600 K": 2.6e-05, "900 K": 0.0034}, "undoped_conductivity_over_relaxation_time_by_axis_1e18_per_ohm_m_s": {"best conducting": {"600 K": 3e-05, "900 K": 0.0039}, "second": {"600 K": 2.8e-05, "900 K": 0.0035}, "third": {"600 K": 2.1e-05, "900 K": 0.0028}}, "undoped_carriers_of_each_sign_per_cm3": {"600 K": 340000000000000.0, "900 K": 4.6e+16}, "fermi_level_below_the_valence_band_top_eV": {"300 K": [-0.11, -0.05, 0.03, 0.24], "600 K": [-0.26, -0.14, -0.01, 0.23], "900 K": [-0.43, -0.25, -0.07, 0.22]}, "conductivity_mass_in_electron_masses": {"300 K": [0.76, 0.76, 0.77, 0.86], "600 K": [0.79, 0.79, 0.79, 0.88], "900 K": [0.82, 0.82, 0.83, 0.92]}, "seebeck_mass_in_electron_masses": {"300 K": [1.6, 1.6, 1.5, 1.2], "600 K": [1.4, 1.4, 1.4, 1.2], "900 K": [1.3, 1.3, 1.3, 1.2]}, "highest_power_factor_over_relaxation_time_1e10_W_per_m_K2_s": {"300 K": 10, "600 K": 22, "900 K": 35}, "doping_at_that_power_factor_per_cm3": {"300 K": 1e+20, "600 K": 3e+20, "900 K": 4e+20}, "seebeck_coefficient_at_that_power_factor_microvolt_per_K": {"300 K": 156, "600 K": 157, "900 K": 161}, "gap_of_these_bands_eV": 1.37}, "ground_state": {"method": "r²SCAN", "program": "dft", "energy_above_hull_meV_per_atom": 83, "magnetic_order": "none"}, "notes_on_the_results": {"notes": ["The bands have a gap of 1.37 eV, against a gap of 1.37 eV without spin–orbit coupling.", "Within 0.3 eV of their top, the valence bands have maxima at Γ (one valley).", "The sums count the calculated bands' states within 1.2 eV of the band edges, with BoltzTraP2's limit on the Fermi function's argument (fd._FD_XMAX) set to 60. For the second set, our script finds the mean squared velocity at each energy in bins of 0.005 meV, on up to eight randomly shifted k-meshes.", "BoltzTraP2 interpolated the bands from 2,308 k-points that symmetry leaves distinct, and misses further points near the edges by about 1 meV. The crystal's lattice planes lie up to 8.1 Å apart, so each k-point near a band edge was put on a line of 16 across the zone, at right angles to those planes. As a check, the sums were repeated with lines of half as many, and with a Fourier series that is smoother from one line to the next, each time with other random shifts. That changes the given tables of Seebeck coefficients and conductivities by 3% or less, with a coefficient's size taken as at least 86 μV/K and at most 500.", "The undoped values hang on the gap, and the coefficient above all on the assumption that electrons and holes have the same relaxation time. At 600 K the two sets disagree even in its sign, so the bands alone don't settle it. At 600 and 900 K they hold only for a perfect crystal, since a real one's defects can outnumber so few carriers. At 300 K so few carriers cross the gap that they aren't given.", "The remaining notes are on the crystal's structure and ground state.", "The crystal's relaxation began in space group P-1 with 12 atoms in the primitive cell, and ended within 0.03 Å of the higher symmetry of space group C2/c."]}, "run_times": {"this_property": ["r²SCAN+SOC single point with band energies, 3 runs (12 atoms, 48 k-points): from 31 s (bands at 85 k-points) to 69 s (bands at 272 k-points) on 16 vCPUs (AMD EPYC), summing to 2.8 min.", "r²SCAN+SOC single point with band energies, 7 runs (12 atoms, 48 k-points): from 66 s (bands at 242 k-points) to 2.6 min (bands at 241 k-points) on 16 vCPUs (Intel Xeon), summing to 13 min.", "BoltzTraP2, band interpolation and Boltzmann transport, 3 runs (12 atoms, 5 bands): from 37 s to 57 s (both of those: 2,308 irreducible k-points) on 4 vCPUs (AMD EPYC), summing to 2.3 min.", "BoltzTraP2, band interpolation and search for valleys (12 atoms, 5 bands, 623 irreducible k-points): 5 s on 4 vCPUs (AMD EPYC).", "Together these used 4.4 vCPU-hours."]}}